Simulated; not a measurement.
{"material": "amorphous Hf₄₅Zr₂₃Si₁₈Al₁₄ oxynitride with 23% N", "nominal_atomic_percent": {"Al": 5.13, "Hf": 16.48, "N": 14.58, "O": 48.8, "Si": 6.59, "Zr": 8.42}, "how_its_cells_were_made": "The learned potential PET-MAD-S 1.6 cooled 6 melts of about 101 atoms (starting temperature 4000 to 4400 K) at 89 to 98 K/ps, with its pressure corrected to DFT's, to 45% of their starting temperature, and then to 300 K in a few ps. VASP, in r²SCAN+rVV10 without spin, then relaxed each glass's atoms and volume at 0 K. Springs kept the hot anions from pairing. So fast a quench leaves more disorder than a real glass has, and the composition may really crystallise or unmix.", "cell": "Number 1 of 6. One cell's values scatter about the glass's.", "atoms_in_the_cell": {"Al": 5, "Hf": 17, "N": 15, "O": 49, "Si": 7, "Zr": 8}, "structure": {"method": "A learned potential's quench, last relaxed in r²SCAN+rVV10 by our DFT code.", "cubic_cell_side_angstrom": 10.761, "positions_angstrom": {"Al": [[3.84, 7.37, 5.98], [4.38, 4.31, 5.14], [5.0, 10.17, 6.42], [5.69, 0.57, 8.58], [9.56, 5.11, 10.28]], "Hf": [[5.92, 3.33, 10.47], [0.25, 2.6, 0.73], [10.04, 2.45, 5.59], [8.77, 2.17, 8.61], [1.39, 7.71, 8.48], [3.04, 5.28, 10.04], [8.39, 0.48, 0.57], [8.43, 6.61, 7.77], [7.63, 4.9, 5.17], [7.03, 7.41, 3.21], [3.59, 9.75, 3.43], [6.79, 1.75, 5.41], [0.94, 3.77, 8.09], [8.53, 9.26, 5.63], [2.23, 8.09, 0.81], [8.12, 3.49, 2.24], [1.48, 9.24, 5.69]], "N": [[4.35, 4.28, 7.03], [5.09, 1.31, 6.88], [5.22, 5.28, 9.59], [9.99, 1.32, 10.14], [1.64, 10.25, 3.96], [3.18, 7.66, 9.69], [2.19, 1.08, 10.43], [0.78, 9.0, 10.15], [2.7, 2.45, 8.17], [4.76, 7.09, 7.52], [9.67, 4.2, 1.12], [3.74, 9.2, 5.49], [7.42, 0.44, 9.07], [2.55, 6.0, 1.08], [8.49, 3.19, 4.4]], "O": [[5.45, 6.8, 2.0], [0.58, 4.16, 6.08], [7.65, 7.42, 5.18], [10.31, 7.14, 8.06], [8.19, 6.16, 9.74], [5.62, 9.17, 3.37], [1.18, 1.09, 1.91], [1.27, 3.8, 10.16], [4.82, 1.5, 9.75], [9.76, 9.99, 1.63], [1.75, 5.84, 3.84], [0.56, 7.78, 1.98], [10.67, 6.35, 0.07], [3.59, 1.17, 2.43], [3.76, 3.4, 10.69], [9.4, 1.7, 2.09], [6.81, 5.41, 7.18], [3.13, 9.86, 1.26], [9.67, 10.31, 7.87], [1.56, 9.69, 7.62], [10.43, 8.31, 5.4], [8.07, 9.42, 3.61], [8.66, 9.28, 10.14], [1.38, 3.66, 2.18], [7.21, 2.17, 0.89], [6.73, 10.33, 5.92], [2.0, 7.3, 6.27], [9.98, 5.82, 3.65], [0.6, 2.02, 4.23], [4.44, 6.14, 4.86], [9.57, 0.31, 5.08], [9.75, 4.12, 8.83], [7.87, 8.59, 7.64], [9.22, 5.53, 6.27], [4.85, 9.72, 8.2], [3.87, 4.05, 3.41], [6.76, 4.59, 1.0], [8.06, 7.38, 1.49], [7.29, 5.4, 3.33], [3.28, 2.68, 5.41], [8.25, 2.04, 6.7], [6.53, 0.97, 3.59], [10.7, 2.03, 7.55], [6.88, 10.25, 1.41], [5.88, 8.07, 9.9], [6.0, 3.58, 5.11], [7.14, 3.21, 9.01], [3.12, 7.98, 2.84], [1.81, 5.64, 8.45]], "Si": [[3.89, 2.62, 6.97], [2.58, 0.6, 1.22], [4.63, 8.13, 8.87], [6.77, 10.27, 2.99], [3.28, 2.13, 9.72], [5.28, 5.45, 7.85], [8.33, 9.83, 8.66]], "Zr": [[2.41, 2.54, 3.48], [9.84, 8.2, 0.63], [0.63, 0.05, 9.15], [0.48, 5.59, 2.08], [0.28, 6.11, 5.26], [3.65, 6.01, 2.83], [6.49, 6.51, 0.21], [10.54, 0.2, 3.27]]}}, "density": {"method": "The volume that VASP's r²SCAN+rVV10 gave after the learned potential's quench.", "known_error": "It was 4% from the measured density (root mean square) in 45 oxide glasses and dense films.", "g_per_cm3": 6.78}, "thermal_conductivity": {"method": "Calculated by the harmonic theory of Allen and Feldman, in r²SCAN+rVV10 without spin, by our plane-wave PAW DFT code. That relaxed the cell's atoms again at its volume, to 0.003 eV/Å, and found its force constants by perturbation theory, at 500 eV and Γ. They were interpolated to 4×4×4 wavevectors, with the long-ranged forces of the Born charges. A mode's diffusivity sums its couplings to the others by the heat flux, and we gave that sum's delta function a Gaussian's standard deviation of 1.2 meV, which is four spacings of the lower half of the modes. The modes have Bose–Einstein statistics, and the structure is frozen at every temperature. Anharmonicity, the long free paths of sound waves, any electrons' heat and a film's interfaces are left out.", "known_error": "It usually reads low, and it failed its check on films. For about 55 bulk oxide glasses at room temperature, it gave a median 0.8 of the measured value, and 0.65 to 1.1 for eight in ten. About a quarter of those were measured as diffusivities, which we multiplied by our own heat capacities. For 19 oxide and nitride films the median was 0.8 too, but that range was 0.5 to 1.6, and it predicted the changes between one laboratory's films no better than assuming none. In–Zn and In–Ga–Zn oxides read 0.45 to 0.75, and no oxide of Hf or Zr could be checked. Other temperatures are nearly unchecked, and the cold values can be much lower still, as Si₃N₄'s was at 100 K.", "at_300_k_w_per_m_k": 0.788, "along_x_y_and_z_at_300_k_w_per_m_k": [0.713, 0.849, 0.802], "by_temperature_w_per_m_k": {"100 K": 0.357, "150 K": 0.511, "200 K": 0.631, "250 K": 0.722, "300 K": 0.788, "400 K": 0.874, "500 K": 0.924, "600 K": 0.954}}, "dielectric_response": {"method": "Perturbation theory in r²SCAN+rVV10 by our DFT code, on a shifted 2×2×2 mesh, with the ions' part from the harmonic modes at Γ. One soft mode can dominate that part in a cell.", "known_error": "These weren't themselves checked against measurements. In 356 oxide cells both constants were a median 2% above those of a method in VASP, whose static constant erred by about 25% against measured oxides. That one was 1.6 to 1.8 times too high for five of nine films with much La or Zr, and only 0.4 to 0.6 of the four highest measured constants, those of Nb₂O₅, SrTa₂O₆, LaLuO₃ and a bismuth borate.", "electronic_dielectric_constant": 4.42, "static_dielectric_constant": 17.5, "mean_born_charges_e": {"Al": 2.89, "Hf": 4.77, "N": -2.81, "O": -2.41, "Si": 3.41, "Zr": 5.09}}, "run_times": ["r²SCAN+rVV10 relaxation, perturbation theory with a field and Allen–Feldman sums in our DFT code (101 atoms): 456 s on 16 vCPUs (AMD EPYC)."]}